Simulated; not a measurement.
{"formula": "Ba3PaTi2O9", "space_group": "P-3m1", "property": "electric field gradients and quadrupole couplings", "method": {"name": "r²SCAN", "program": "dft", "known_error": "In our tests on 74 crystals, none a known magnet or with a U, 83 quadrupole couplings lay typically 10% from the measured ones, but small ones can be far off, and in four salts with nearly degenerate d orbitals Fe's Mössbauer splittings were mostly 1.6 to 3 times too large."}, "notes": ["The gradients are for atoms at rest. Vzz is the tensor's principal value of largest size. A coupling is the size of eQVzz/h, for the isotope's tabulated quadrupole moment Q (Stone, IAEA, INDC(NDS)-0833, 2021). A site's number counts its element's sites in the structure's order.", "Spin–orbit coupling is left out, which can move the gradients at and beside Pa. In our tests it moved some heavy elements' by next to nothing, and Bi's in Bi₂Se₃ by over half.", "The gradients are those of the magnetic state, whose order, uneven filling of the orbitals or slight distortion can give a site a gradient or an asymmetry that the structure's symmetry forbids. Where it makes a site's atoms differ, the largest is given. An NQR line leaves out the hyperfine field of that order, which would split it.", "The remaining notes are on the crystal's structure and ground state.", "Few compounds of Pa have been made, so a missing competing phase is likelier than usual.", "Without a U, r²SCAN can turn an insulating oxide or halide with moments into a metal.", "r²SCAN can give a metal moments that are too large, or that the real one lacks, and can choose the wrong order."], "caution": "Some of these results are doubtful; see the notes after them.", "values": {"sites": {"Ba1": {"Vzz_1e21_V_per_m2": 3.27, "asymmetry": 0.0, "isotope": "137Ba", "quadrupole_coupling_size_MHz": 18.7, "highest_NQR_line_MHz": 9.33}, "Ba2": {"Vzz_1e21_V_per_m2": -0.35, "asymmetry": 0.0, "isotope": "137Ba", "quadrupole_coupling_size_MHz": 2.01, "highest_NQR_line_MHz": 1.0}, "Pa": {"Vzz_1e21_V_per_m2": null}, "Ti": {"Vzz_1e21_V_per_m2": -0.13, "asymmetry": 0.0, "Vzz_axis": "along c", "isotope": "49Ti", "quadrupole_coupling_size_MHz": 0.749, "highest_NQR_line_MHz": 0.16}, "O1": {"Vzz_1e21_V_per_m2": 1.32, "asymmetry": 0.17, "isotope": "17O", "quadrupole_coupling_size_MHz": 0.82, "highest_NQR_line_MHz": 0.245}, "O2": {"Vzz_1e21_V_per_m2": 0.27, "asymmetry": 0.99, "isotope": "17O", "quadrupole_coupling_size_MHz": 0.17, "highest_NQR_line_MHz": 0.045}}}, "structure": {"cell": {"a": 5.84, "c": 7.218}, "sites": [["Ba", "1a", 0, 0, 0], ["Ba", "2d", "1/3", "2/3", 0.3188], ["Pa", "1b", 0, 0, 0.5], ["Ti", "2d", "1/3", "2/3", 0.8504], ["O", "3e", 0.5, 0, 0], ["O", "6i", 0.1728, 0.8272, 0.678]], "relaxed_in": "r²SCAN", "starting_structure": "a calculated one from the Alexandria database"}, "ground_state": {"method": "r²SCAN", "program": "dft", "energy_above_hull_meV_per_atom": 0, "magnetic_order": "ferromagnetic", "kind_of_order_is_decided_in_this_method": false}, "notes_on_the_results": {"notes": ["In 10²¹ V/m², Vzz comes out as −16.6 (asymmetry 0.00) at Pa. That isn't given as a value, since the f shell may be partly filled, and this calculation can't be relied on for which of its orbitals are filled.", "At Ti, a coarser mesh of k-points changes the gradient by 30%.", "At Ba1, Ba2, O1 and O2, a coarser mesh of k-points may change the gradient by up to a quarter, or by 0.04 × 10²¹ V/m² where it is small.", "Where the asymmetry is near 1, Vzz's sign and axis say little.", "The remaining notes are on the crystal's structure and ground state.", "The magnetic order is undecided, since the lowest states are too close to rank with confidence.", "The Ti ions lie on a symmetry axis and, by a rough count from the net moment, may have their d level partly filled, and no run started from a Jahn–Teller distortion that alternates from ion to ion. So r²SCAN could have missed a gap that needs such a distortion, or an order of the orbitals or charges.", "The ground state's Fermi level lies about 0.3 eV above a gap of about 2.8 eV, with 1 electron between them for every 15 atoms."]}, "run_times": {"this_property": ["r²SCAN single point with electric field gradients, 2 runs (15 atoms, spin-polarised): 25 s (525 k-points) and 66 s (972 k-points) on 16 vCPUs (Intel Xeon)."]}}